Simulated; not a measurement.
{"formula": "Sr2PdAuSb2", "space_group": "P-6m2", "property": "orbital make-up of the electronic states", "method": {"name": "r²SCAN+rVV10, with Löwdin's projections of the states", "program": "our DFT code", "known_error": "In our tests on 61 crystals, our DFT code and VASP agreed within 0.05 eV on a centre and 1 point on a share nine times in ten, but another choice of orbitals often changes a share by 10 to 60% of itself, and typically moves a centre by 0.1 eV, or by 0.3 for an early metal's d and 0.7 for a metal's p."}, "notes": ["Our DFT code projects the states on free atoms' orbitals, made orthogonal by Löwdin's method, and our own script averages over energy, so counts and shares are approximate.", "A shell's centre is the mean energy of the middle 80% of its filled states, over all its element's atoms, and its marks are the means around their 10% and 90% points. Its count includes its share of the bonds, so a formally empty shell has one too.", "Energies are from the Fermi level, and states are counted down to −12 eV, or −17 for Sb 5s and Sb 5p. A shell may have gaps between its marks, so its centre is a mean and needn't be a level. Weight in a distant band can pull a mark far out, and the centre too.", "Densities of states are of both spins, and are converged to about 5%, except beside narrow peaks and in dips. Those at the Fermi level are averaged over about 0.1 eV, so beside a steep edge they take in its tail.", "The rest of the states lies in shells that aren't named, such as most elements' outer s, or in no orbital, as between the atoms. Most metals' empty p shells aren't projected on, so their neighbours' counts and shares take in part of that weight.", "The empty d shell of Sr is projected on for the shares, and not for the counts.", "The d shell of Sr is wide enough to take in part of the neighbours' states, so its weight at the Fermi level can be too high.", "These states are calculated without spin–orbit coupling, which would split Au 5d and Sb 5p."], "values": {"filled_shells": {"Pd 4d": {"electrons_per_atom": 9.5, "centre_eV": -2.5, "lower_mark_eV": -3.7, "upper_mark_eV": -1.1}, "Au 5d": {"electrons_per_atom": 9.7, "centre_eV": -4.75, "lower_mark_eV": -5.8, "upper_mark_eV": -3.5}, "Sb 5s": {"electrons_per_atom": 1.7, "centre_eV": -9.28, "lower_mark_eV": -10.2, "upper_mark_eV": -4.7}, "Sb 5p": {"electrons_per_atom": 4.3, "centre_eV": -2.24, "lower_mark_eV": -5.1, "upper_mark_eV": -0.4}}, "states_at_the_fermi_level_per_eV_per_atom": 0.21, "mean_states_per_eV_per_atom_in_ranges_from_the_fermi_level": {"−1.5 to 0 eV": 0.67, "−0.3 to 0 eV": 0.51, "0 to 0.3 eV": 0.18, "0 to 1.5 eV": 0.19}, "shares_at_the_fermi_level_percent": {"Sb 5p": 48, "Pd 4d": 19, "Sr 4d": 19, "Au 5d": 5, "Sb 5s": 2, "the rest": 8}, "states_at_the_fermi_level_per_eV_per_atom_of_its_element": {"Sr 4d": 0.12, "Pd 4d": 0.24, "Au 5d": 0.058, "Sb 5s": 0.015, "Sb 5p": 0.3}}, "structure": {"cell": {"a": 4.593, "c": 8.999}, "sites": [["Sr", "2g", 0, 0, 0.2426], ["Pd", "1c", "1/3", "2/3", 0], ["Au", "1f", "2/3", "1/3", 0.5], ["Sb", "1d", "1/3", "2/3", 0.5], ["Sb", "1e", "2/3", "1/3", 0]], "relaxed_in": "r²SCAN+rVV10", "starting_structure": "a calculated one from the Open Quantum Materials Database"}, "ground_state": {"method": "r²SCAN+rVV10", "program": "our DFT code", "energy_above_hull_meV_per_atom": 0, "magnetic_order": "none"}, "notes_on_the_results": {"notes": ["Within 1.5 eV of the Fermi level the density of states, per eV and atom and averaged over about 0.1 eV, is highest (1.02) at −0.30 eV. It stays above half of that from −2.58 to −0.18 eV, which reaches beyond those 1.5 eV. Within 1.5 eV of the Fermi level it is lowest (0.079) at +0.90 eV."]}, "run_times": {"this_property": ["Our DFT code, r²SCAN+rVV10 single point with density of states, 2 runs (6 atoms, 324 k-points, 2,312-point k-mesh for the density of states): 19 to 21 s each on 16 vCPUs (AMD EPYC).", "Of these, the runs added for the analysis of the shells (methods run: r²SCAN+rVV10) used 5.1 vCPU-minutes.", "Of these, the runs added for the analysis of the Fermi level (methods run: r²SCAN+rVV10) used 5.6 vCPU-minutes.", "A calculation may also rest on runs that weren't added for it."]}}